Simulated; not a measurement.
{"formula": "La14YZr", "space_group": "P4/mmm", "property": "electric field gradients and quadrupole couplings", "method": {"name": "r²SCAN", "program": "dft", "known_error": "In our tests on 74 crystals, 83 quadrupole couplings of various elements lay typically 10% from the measured ones, and within 25% four times in five, though small ones can be far off."}, "notes": ["The gradients are for atoms at rest. Vzz is the tensor's principal value of largest size. A coupling is the size of eQVzz/h, for the isotope's tabulated quadrupole moment Q (Stone, IAEA, INDC(NDS)-0833, 2021). A site's number counts its element's sites in the structure's order."], "caution": "Some of these results are doubtful; see the notes after them.", "values": {"sites": {"La1": {"Vzz_1e21_V_per_m2": 0.04}, "La2": {"Vzz_1e21_V_per_m2": 2.69, "asymmetry": 0.0, "Vzz_axis": "along c", "isotope": "139La", "quadrupole_coupling_size_MHz": 13.4, "highest_NQR_line_MHz": 2.87}, "La3": {"Vzz_1e21_V_per_m2": -7.51, "asymmetry": 0.94, "Vzz_axis": "at right angles to c (towards a neighbouring Zr)", "isotope": "139La", "quadrupole_coupling_size_MHz": 37.4, "highest_NQR_line_MHz": 7.26}, "La4": {"Vzz_1e21_V_per_m2": 1.51, "asymmetry": 0.5, "Vzz_axis": "at right angles to c (towards a neighbouring La)", "isotope": "139La", "quadrupole_coupling_size_MHz": 7.52, "highest_NQR_line_MHz": 1.57}, "La5": {"Vzz_1e21_V_per_m2": 4.03, "asymmetry": 0.65, "Vzz_axis": "at right angles to c", "isotope": "139La", "quadrupole_coupling_size_MHz": 20.1, "highest_NQR_line_MHz": 4.11}, "Y": {"Vzz_1e21_V_per_m2": null}, "Zr": {"Vzz_1e21_V_per_m2": -1.77, "asymmetry": 0.0, "isotope": "91Zr", "quadrupole_coupling_size_MHz": 7.55, "highest_NQR_line_MHz": 2.27}}}, "structure": {"cell": {"a": 7.398, "c": 10.42}, "sites": [["La", "1a", 0, 0, 0], ["La", "1c", 0.5, 0.5, 0], ["La", "2e", 0, 0.5, 0.5], ["La", "2f", 0, 0.5, 0], ["La", "8r", 0.261, 0.261, 0.2573], ["Y", "1b", 0, 0, 0.5], ["Zr", "1d", 0.5, 0.5, 0.5]], "relaxed_in": "r²SCAN", "starting_structure": "a calculated one from the Alexandria database"}, "ground_state": {"method": "r²SCAN", "program": "dft", "energy_above_hull_meV_per_atom": 57, "magnetic_order": "none"}, "notes_on_the_results": {"notes": ["In 10²¹ V/m², Vzz comes out as +0.05 (asymmetry 0.00) at Y. That isn't given as a value, since it changes much with the k-points.", "At La1, a coarser mesh of k-points changes the gradient by 55%.", "At La4, a coarser mesh of k-points changes the gradient by 9%.", "At Zr, a coarser mesh of k-points may change the gradient by up to a quarter, or by 0.04 × 10²¹ V/m² where it is small.", "At La1 the asymmetry comes out as 0.00, with Vzz along c, and 139La's coupling and highest NQR line as 0.185 and 0.04 MHz. Only Vzz is given as a value, and it shows only that the gradient is near zero, since in a metal so small a one may be mostly the k-mesh's noise.", "Where the asymmetry is near 1, Vzz's sign and axis say little."]}, "run_times": {"this_property": ["r²SCAN single point with electric field gradients (16 atoms, 360 k-points): 16 s on 16 vCPUs (AMD EPYC).", "r²SCAN single point with electric field gradients (16 atoms, 150 k-points): 37 s on 4 vCPUs (AMD EPYC).", "Together these used 6.7 vCPU-minutes."]}}